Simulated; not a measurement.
{"formula": "Ti6Sb2N", "space_group": "P-3m1", "property": "a calculation that gave no result", "of": {"calculation": "the spins' linear response", "settings": {"transition": "Curie", "functional": "r2SCAN"}}, "method": {"name": "the spins' linear response, for the crystal as relaxed in r²SCAN", "program": "dft"}, "caution": "The crystal's structure or ground state is in some doubt; see the notes after the results.", "structure": {"cell": {"a": 5.873, "c": 4.814}, "sites": [["Ti", "6i", 0.1624, 0.8376, 0.2595], ["Sb", "2d", "1/3", "2/3", 0.752], ["N", "1a", 0, 0, 0]], "relaxed_in": "r²SCAN", "starting_structure": "a calculated one from the Alexandria database"}, "ground_state": {"method": "r²SCAN", "program": "dft", "energy_above_hull_meV_per_atom": 43, "magnetic_order": "ferromagnetic", "kind_of_order_is_decided_in_this_method": false}, "notes_on_the_results": {"notes": ["The calculation in r²SCAN gave no ordering temperature. In this calculation the moments die, so there is nothing to couple.", "The remaining notes are on the crystal's structure and ground state.", "The magnetic order is undecided, since the lowest states are too close to rank with confidence. DFT often gives a metal weak moments that the real one lacks, so this one's may not be real."]}, "run_times": {"this_calculation": ["r²SCAN single point (9 atoms, 150 k-points, spin-polarised, light settings): 11 s on 4 vCPUs (AMD EPYC)."]}}